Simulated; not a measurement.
{"series": "Core levels after adsorption of benzaldehyde on the close-packed faces of bare metals", "what_changes": "the metal", "about": "These values are gathered from the members' own records, and the series may have further members that aren't given here. A pair of members is compared in the methods that have both. The methods disagree on it if two put it in opposite orders, each by more than any stated margin, and it's otherwise too close to tell if one is within that margin. Signs are counted likewise. A percentage is null where the mean size is within the margin. Agreement between methods doesn't show that they're right.", "quantities": [{"quantity": "O 1s binding energy from the Fermi level, in eV", "methods_and_checks": ["Plane-wave PAW DFT in VASP 6.6.1, as the difference of total energies with and without a core hole, corrected on a surface for the hole's periodic images. Each functional takes the same structure, which r²SCAN+rVV10 in our DFT code relaxed, mostly from a learned potential's proposal. Each element's binding energies are tied to one measured line, so the functionals' agreement on their size shows little, and it's their changes between members that test them. The runs have a frozen core, and on our test molecules r²SCAN's 2p shifts of Al, Si, P and S were on average 6 to 7% larger than all-electron PySCF's, by up to 0.6 eV, and some metals' were off by as large a share or more. A small shift whose initial- and final-state parts nearly cancel can be off by a larger one. A member with unlike atoms of an element gives the sort that its note names. Unless the quantity names an element, that atom can be of another element from one member to the next, as the one that binds comes first. Outside metals each face has its own zero, its vacuum level, so a change of binding energy between faces includes that of their potentials, and spectra wouldn't show it as it stands. Members can differ in their site and coverage, and their own records have the known errors."], "members": [{"member": "bare Cu(111)", "note": "1s of O in benzaldehyde, bonded to C, and to Cu of the surface; its sort is unchecked against measurements", "r²SCAN": 530.29, "RPBE": 530.29, "PBEsol": 530.43}, {"member": "bare Mo(110)", "note": "1s of O in benzaldehyde, bonded to C, and to Mo of the surface; its sort is unchecked against measurements", "r²SCAN": 530.93, "RPBE": 530.94, "PBEsol": 531.09}, {"member": "bare Ru(0001)", "note": "1s of O in benzaldehyde, bonded to C, and to 2 Ru of the surface; its sort is unchecked against measurements", "r²SCAN": 530.5, "RPBE": 530.55, "PBEsol": 530.74}, {"member": "bare W(110)", "note": "1s of O in benzaldehyde, bonded to C, and to W of the surface; its sort is unchecked against measurements", "r²SCAN": 531.03, "RPBE": 531.07, "PBEsol": 531.22}], "agreement": {"margin": 0.1, "all methods": {"on_each_member's_sign": {"agree": 4, "disagree": 0}, "on_each_pair's_order": {"agree": 5, "disagree": 0, "too_close_to_tell": 1}}, "RPBE against r²SCAN": {"on_each_member's_sign": {"agree": 4, "disagree": 0}, "on_each_pair's_order": {"agree": 5, "disagree": 0, "too_close_to_tell": 1}, "mean_difference": 0.025, "mean_absolute_difference_as_percent_of_the_mean_size": 0.0, "mean_absolute_difference_in_changes_between_members_as_percent_of_their_mean_size": 6.8}, "PBEsol against r²SCAN": {"on_each_member's_sign": {"agree": 4, "disagree": 0}, "on_each_pair's_order": {"agree": 5, "disagree": 0, "too_close_to_tell": 1}, "mean_difference": 0.183, "mean_absolute_difference_as_percent_of_the_mean_size": 0.0, "mean_absolute_difference_in_changes_between_members_as_percent_of_their_mean_size": 12.5}}}, {"quantity": "shift from free benzaldehyde's O bonded to C, in eV", "methods_and_checks": ["Plane-wave PAW DFT in VASP 6.6.1, as the difference of total energies with and without a core hole, corrected on a surface for the hole's periodic images. Each functional takes the same structure, which r²SCAN+rVV10 in our DFT code relaxed, mostly from a learned potential's proposal. Each element's binding energies are tied to one measured line, so the functionals' agreement on their size shows little, and it's their changes between members that test them. The runs have a frozen core, and on our test molecules r²SCAN's 2p shifts of Al, Si, P and S were on average 6 to 7% larger than all-electron PySCF's, by up to 0.6 eV, and some metals' were off by as large a share or more. A small shift whose initial- and final-state parts nearly cancel can be off by a larger one. A member with unlike atoms of an element gives the sort that its note names. Unless the quantity names an element, that atom can be of another element from one member to the next, as the one that binds comes first. Outside metals each face has its own zero, its vacuum level, so a change of binding energy between faces includes that of their potentials, and spectra wouldn't show it as it stands. Members can differ in their site and coverage, and their own records have the known errors."], "members": [{"member": "bare Cu(111)", "note": "1s of O in benzaldehyde, bonded to C, and to Cu of the surface; counted from free benzaldehyde's O bonded to C; its sort is unchecked against measurements", "r²SCAN": -2.26, "RPBE": -2.4, "PBEsol": -2.15}, {"member": "bare Mo(110)", "note": "1s of O in benzaldehyde, bonded to C, and to Mo of the surface; counted from free benzaldehyde's O bonded to C; its sort is unchecked against measurements", "r²SCAN": -1.84, "RPBE": -1.92, "PBEsol": -1.67}, {"member": "bare Ru(0001)", "note": "1s of O in benzaldehyde, bonded to C, and to 2 Ru of the surface; counted from free benzaldehyde's O bonded to C; its sort is unchecked against measurements", "r²SCAN": -1.85, "RPBE": -1.89, "PBEsol": -1.58}, {"member": "bare W(110)", "note": "1s of O in benzaldehyde, bonded to C, and to W of the surface; counted from free benzaldehyde's O bonded to C; its sort is unchecked against measurements", "r²SCAN": -1.45, "RPBE": -1.56, "PBEsol": -1.36}], "agreement": {"margin": 0.1, "all methods": {"on_each_member's_sign": {"agree": 4, "disagree": 0}, "on_each_pair's_order": {"agree": 5, "disagree": 0, "too_close_to_tell": 1}}, "RPBE against r²SCAN": {"on_each_member's_sign": {"agree": 4, "disagree": 0}, "on_each_pair's_order": {"agree": 5, "disagree": 0, "too_close_to_tell": 1}, "mean_difference": -0.0925, "mean_absolute_difference_as_percent_of_the_mean_size": 5.0, "mean_absolute_difference_in_changes_between_members_as_percent_of_their_mean_size": 13.5}, "PBEsol against r²SCAN": {"on_each_member's_sign": {"agree": 4, "disagree": 0}, "on_each_pair's_order": {"agree": 5, "disagree": 0, "too_close_to_tell": 1}, "mean_difference": 0.16, "mean_absolute_difference_as_percent_of_the_mean_size": 8.6, "mean_absolute_difference_in_changes_between_members_as_percent_of_their_mean_size": 24.6}}}, {"quantity": "C 1s binding energy from the Fermi level, in eV", "methods_and_checks": ["Plane-wave PAW DFT in VASP 6.6.1, as the difference of total energies with and without a core hole, corrected on a surface for the hole's periodic images. Each functional takes the same structure, which r²SCAN+rVV10 in our DFT code relaxed, mostly from a learned potential's proposal. Each element's binding energies are tied to one measured line, so the functionals' agreement on their size shows little, and it's their changes between members that test them. The runs have a frozen core, and on our test molecules r²SCAN's 2p shifts of Al, Si, P and S were on average 6 to 7% larger than all-electron PySCF's, by up to 0.6 eV, and some metals' were off by as large a share or more. A small shift whose initial- and final-state parts nearly cancel can be off by a larger one. A member with unlike atoms of an element gives the sort that its note names. Unless the quantity names an element, that atom can be of another element from one member to the next, as the one that binds comes first. Outside metals each face has its own zero, its vacuum level, so a change of binding energy between faces includes that of their potentials, and spectra wouldn't show it as it stands. Members can differ in their site and coverage, and their own records have the known errors."], "members": [{"member": "bare Cu(111)", "note": "1s of C in benzaldehyde, bonded to 3 C, and to Cu of the surface; its sort is unchecked against measurements", "r²SCAN": 284.58, "RPBE": 284.54, "PBEsol": 284.65}, {"member": "bare Mo(110)", "note": "1s of C in benzaldehyde, bonded to H, O and C, and to Mo of the surface; its sort is unchecked against measurements", "r²SCAN": 285.72, "RPBE": 285.69, "PBEsol": 285.81}, {"member": "bare Ru(0001)", "note": "1s of C in benzaldehyde, bonded to H, O and C, and to Ru of the surface; its sort is unchecked against measurements", "r²SCAN": 285.04, "RPBE": 285.05, "PBEsol": 285.15}, {"member": "bare W(110)", "note": "1s of C in benzaldehyde, bonded to H, O and C, and to 2 W of the surface; its sort is unchecked against measurements", "r²SCAN": 285.83, "RPBE": 285.81, "PBEsol": 285.93}]}, {"quantity": "shift from free benzaldehyde's C bonded to 3 C, in eV", "methods_and_checks": ["Plane-wave PAW DFT in VASP 6.6.1, as the difference of total energies with and without a core hole, corrected on a surface for the hole's periodic images. Each functional takes the same structure, which r²SCAN+rVV10 in our DFT code relaxed, mostly from a learned potential's proposal. Each element's binding energies are tied to one measured line, so the functionals' agreement on their size shows little, and it's their changes between members that test them. The runs have a frozen core, and on our test molecules r²SCAN's 2p shifts of Al, Si, P and S were on average 6 to 7% larger than all-electron PySCF's, by up to 0.6 eV, and some metals' were off by as large a share or more. A small shift whose initial- and final-state parts nearly cancel can be off by a larger one. A member with unlike atoms of an element gives the sort that its note names. Unless the quantity names an element, that atom can be of another element from one member to the next, as the one that binds comes first. Outside metals each face has its own zero, its vacuum level, so a change of binding energy between faces includes that of their potentials, and spectra wouldn't show it as it stands. Members can differ in their site and coverage, and their own records have the known errors."], "members": [{"member": "bare Cu(111)", "note": "1s of C in benzaldehyde, bonded to 3 C, and to Cu of the surface; counted from free benzaldehyde's C bonded to 3 C; its sort is unchecked against measurements", "r²SCAN": -1.36, "RPBE": -1.51, "PBEsol": -1.31}, {"member": "bare Mo(110)", "note": "1s of C in benzaldehyde, bonded to 3 C, and to Mo of the surface; counted from free benzaldehyde's C bonded to 3 C; its sort is unchecked against measurements", "r²SCAN": -1.58, "RPBE": -1.66, "PBEsol": -1.46}, {"member": "bare Ru(0001)", "note": "1s of C in benzaldehyde, bonded to 3 C, and to Ru of the surface; counted from free benzaldehyde's C bonded to 3 C; its sort is unchecked against measurements", "r²SCAN": -0.99, "RPBE": -1.07, "PBEsol": -0.85}, {"member": "bare W(110)", "note": "1s of C in benzaldehyde, bonded to 3 C, and to W of the surface; counted from free benzaldehyde's C bonded to 3 C; its sort is unchecked against measurements", "r²SCAN": -1.33, "RPBE": -1.45, "PBEsol": -1.3}], "agreement": {"margin": 0.1, "all methods": {"on_each_member's_sign": {"agree": 4, "disagree": 0}, "on_each_pair's_order": {"agree": 5, "disagree": 0, "too_close_to_tell": 1}}, "RPBE against r²SCAN": {"on_each_member's_sign": {"agree": 4, "disagree": 0}, "on_each_pair's_order": {"agree": 5, "disagree": 0, "too_close_to_tell": 1}, "mean_difference": -0.107, "mean_absolute_difference_as_percent_of_the_mean_size": 8.2, "mean_absolute_difference_in_changes_between_members_as_percent_of_their_mean_size": 13.9}, "PBEsol against r²SCAN": {"on_each_member's_sign": {"agree": 4, "disagree": 0}, "on_each_pair's_order": {"agree": 5, "disagree": 0, "too_close_to_tell": 1}, "mean_difference": 0.085, "mean_absolute_difference_as_percent_of_the_mean_size": 6.5, "mean_absolute_difference_in_changes_between_members_as_percent_of_their_mean_size": 22.2}}}, {"quantity": "shift from free benzaldehyde's C bonded to H and 2 C, in eV", "methods_and_checks": ["Plane-wave PAW DFT in VASP 6.6.1, as the difference of total energies with and without a core hole, corrected on a surface for the hole's periodic images. Each functional takes the same structure, which r²SCAN+rVV10 in our DFT code relaxed, mostly from a learned potential's proposal. Each element's binding energies are tied to one measured line, so the functionals' agreement on their size shows little, and it's their changes between members that test them. The runs have a frozen core, and on our test molecules r²SCAN's 2p shifts of Al, Si, P and S were on average 6 to 7% larger than all-electron PySCF's, by up to 0.6 eV, and some metals' were off by as large a share or more. A small shift whose initial- and final-state parts nearly cancel can be off by a larger one. A member with unlike atoms of an element gives the sort that its note names. Unless the quantity names an element, that atom can be of another element from one member to the next, as the one that binds comes first. Outside metals each face has its own zero, its vacuum level, so a change of binding energy between faces includes that of their potentials, and spectra wouldn't show it as it stands. Members can differ in their site and coverage, and their own records have the known errors."], "members": [{"member": "bare Cu(111)", "note": "1s of C in benzaldehyde, bonded to H and 2 C, and to Cu of the surface; counted from free benzaldehyde's C bonded to H and 2 C (the mean of 2 such atoms, at 290.75 eV in r²SCAN); its sort is unchecked against measurements", "r²SCAN": -1.42, "RPBE": -1.6, "PBEsol": -1.4}, {"member": "bare Mo(110)", "note": "1s of C in benzaldehyde, bonded to H and 2 C, and to Mo of the surface; the mean of 2 at -2.12 and 3 at -1.38 in r²SCAN; counted from free benzaldehyde's C bonded to H and 2 C (the mean of 2 such atoms, at 290.75 eV in r²SCAN) and free benzaldehyde's C bonded to H and 2 C (the one at 290.63 eV in r²SCAN, 1.38 and 1.40 Å from its heavy neighbours); its sort is unchecked against measurements. Of its like atoms that share a line, only the one with the hole gives the shift. They differ in the gas, so a step to another member can include a change of atom.", "r²SCAN": -1.67, "RPBE": -1.75, "PBEsol": -1.55}, {"member": "bare Ru(0001)", "note": "1s of C in benzaldehyde, bonded to H and 2 C, and to Ru of the surface; counted from free benzaldehyde's C bonded to H and 2 C (the one at 290.79 eV in r²SCAN, 1.39 and 1.39 Å from its heavy neighbours); its sort is unchecked against measurements. Of its like atoms that share a line, only the one with the hole gives the shift. They differ in the gas, so a step to another member can include a change of atom.", "r²SCAN": -1.42, "RPBE": -1.49, "PBEsol": -1.29}, {"member": "bare W(110)", "note": "1s of C in benzaldehyde, bonded to H and 2 C, and to 2 W of the surface; counted from free benzaldehyde's C bonded to H and 2 C (the one at 290.76 eV in r²SCAN, 1.39 and 1.39 Å from its heavy neighbours); its sort is unchecked against measurements", "r²SCAN": -1.24, "RPBE": -1.32, "PBEsol": -1.17}], "agreement": {"margin": 0.1, "all methods": {"on_each_member's_sign": {"agree": 4, "disagree": 0}, "on_each_pair's_order": {"agree": 5, "disagree": 0, "too_close_to_tell": 1}}, "RPBE against r²SCAN": {"on_each_member's_sign": {"agree": 4, "disagree": 0}, "on_each_pair's_order": {"agree": 5, "disagree": 0, "too_close_to_tell": 1}, "mean_difference": -0.103, "mean_absolute_difference_as_percent_of_the_mean_size": 7.1, "mean_absolute_difference_in_changes_between_members_as_percent_of_their_mean_size": 25.6}, "PBEsol against r²SCAN": {"on_each_member's_sign": {"agree": 4, "disagree": 0}, "on_each_pair's_order": {"agree": 5, "disagree": 0, "too_close_to_tell": 1}, "mean_difference": 0.085, "mean_absolute_difference_as_percent_of_the_mean_size": 5.9, "mean_absolute_difference_in_changes_between_members_as_percent_of_their_mean_size": 29.5}}}, {"quantity": "shift from free benzaldehyde's C bonded to H, O and C, in eV", "methods_and_checks": ["Plane-wave PAW DFT in VASP 6.6.1, as the difference of total energies with and without a core hole, corrected on a surface for the hole's periodic images. Each functional takes the same structure, which r²SCAN+rVV10 in our DFT code relaxed, mostly from a learned potential's proposal. Each element's binding energies are tied to one measured line, so the functionals' agreement on their size shows little, and it's their changes between members that test them. The runs have a frozen core, and on our test molecules r²SCAN's 2p shifts of Al, Si, P and S were on average 6 to 7% larger than all-electron PySCF's, by up to 0.6 eV, and some metals' were off by as large a share or more. A small shift whose initial- and final-state parts nearly cancel can be off by a larger one. A member with unlike atoms of an element gives the sort that its note names. Unless the quantity names an element, that atom can be of another element from one member to the next, as the one that binds comes first. Outside metals each face has its own zero, its vacuum level, so a change of binding energy between faces includes that of their potentials, and spectra wouldn't show it as it stands. Members can differ in their site and coverage, and their own records have the known errors."], "members": [{"member": "bare Cu(111)", "note": "1s of C in benzaldehyde, bonded to H, O and C; counted from free benzaldehyde's C bonded to H, O and C; its sort is unchecked against measurements", "r²SCAN": -2.99, "RPBE": -3.04, "PBEsol": -2.8}, {"member": "bare Mo(110)", "note": "1s of C in benzaldehyde, bonded to H, O and C, and to Mo of the surface; counted from free benzaldehyde's C bonded to H, O and C; its sort is unchecked against measurements", "r²SCAN": -2.68, "RPBE": -2.65, "PBEsol": -2.43}, {"member": "bare Ru(0001)", "note": "1s of C in benzaldehyde, bonded to H, O and C, and to Ru of the surface; counted from free benzaldehyde's C bonded to H, O and C; its sort is unchecked against measurements", "r²SCAN": -2.95, "RPBE": -2.88, "PBEsol": -2.65}, {"member": "bare W(110)", "note": "1s of C in benzaldehyde, bonded to H, O and C, and to 2 W of the surface; counted from free benzaldehyde's C bonded to H, O and C; its sort is unchecked against measurements", "r²SCAN": -2.28, "RPBE": -2.3, "PBEsol": -2.14}], "agreement": {"margin": 0.1, "all methods": {"on_each_member's_sign": {"agree": 4, "disagree": 0}, "on_each_pair's_order": {"agree": 5, "disagree": 0, "too_close_to_tell": 1}}, "RPBE against r²SCAN": {"on_each_member's_sign": {"agree": 4, "disagree": 0}, "on_each_pair's_order": {"agree": 5, "disagree": 0, "too_close_to_tell": 1}, "mean_difference": 0.0075, "mean_absolute_difference_as_percent_of_the_mean_size": 1.6, "mean_absolute_difference_in_changes_between_members_as_percent_of_their_mean_size": 17.1}, "PBEsol against r²SCAN": {"on_each_member's_sign": {"agree": 4, "disagree": 0}, "on_each_pair's_order": {"agree": 5, "disagree": 0, "too_close_to_tell": 1}, "mean_difference": 0.22, "mean_absolute_difference_as_percent_of_the_mean_size": 8.1, "mean_absolute_difference_in_changes_between_members_as_percent_of_their_mean_size": 22.5}}}, {"quantity": "shift from the substrate's own line, of a surface atom that the species has changed, in eV", "methods_and_checks": ["Plane-wave PAW DFT in VASP 6.6.1, as the difference of total energies with and without a core hole, corrected on a surface for the hole's periodic images. Each functional takes the same structure, which r²SCAN+rVV10 in our DFT code relaxed, mostly from a learned potential's proposal. Each element's binding energies are tied to one measured line, so the functionals' agreement on their size shows little, and it's their changes between members that test them. The runs have a frozen core, and on our test molecules r²SCAN's 2p shifts of Al, Si, P and S were on average 6 to 7% larger than all-electron PySCF's, by up to 0.6 eV, and some metals' were off by as large a share or more. A small shift whose initial- and final-state parts nearly cancel can be off by a larger one. A member with unlike atoms of an element gives the sort that its note names. Unless the quantity names an element, that atom can be of another element from one member to the next, as the one that binds comes first. Outside metals each face has its own zero, its vacuum level, so a change of binding energy between faces includes that of their potentials, and spectra wouldn't show it as it stands. Members can differ in their site and coverage, and their own records have the known errors."], "members": [{"member": "bare Cu(111)", "note": "2p3/2 of surface Cu bonded to 9 Cu, and to O of the species; its sort is unchecked against measurements", "r²SCAN": -0.28, "RPBE": -0.29, "PBEsol": -0.27}, {"member": "bare Mo(110)", "note": "3d5/2 of surface Mo bonded to 10 Mo, and to O of the species; its sort is unchecked against measurements", "r²SCAN": 0.28, "RPBE": 0.23, "PBEsol": 0.23}, {"member": "bare Ru(0001)", "note": "3d5/2 of surface Ru bonded to 9 Ru, and to 2 C of the species; its sort is unchecked against measurements", "r²SCAN": -0.32, "RPBE": -0.29, "PBEsol": -0.27}, {"member": "bare W(110)", "note": "4f7/2 of surface W bonded to 10 W, and to O of the species; its sort is unchecked against measurements", "r²SCAN": 0.31, "RPBE": 0.28, "PBEsol": 0.28}], "agreement": {"margin": 0.1, "all methods": {"on_each_member's_sign": {"agree": 4, "disagree": 0}, "on_each_pair's_order": {"agree": 4, "disagree": 0, "too_close_to_tell": 2}}, "RPBE against r²SCAN": {"on_each_member's_sign": {"agree": 4, "disagree": 0}, "on_each_pair's_order": {"agree": 4, "disagree": 0, "too_close_to_tell": 2}, "mean_difference": -0.015, "mean_absolute_difference_as_percent_of_the_mean_size": 10.1, "mean_absolute_difference_in_changes_between_members_as_percent_of_their_mean_size": 10.6}, "PBEsol against r²SCAN": {"on_each_member's_sign": {"agree": 4, "disagree": 0}, "on_each_pair's_order": {"agree": 4, "disagree": 0, "too_close_to_tell": 2}, "mean_difference": -0.005, "mean_absolute_difference_as_percent_of_the_mean_size": 11.8, "mean_absolute_difference_in_changes_between_members_as_percent_of_their_mean_size": 13.9}}}]}